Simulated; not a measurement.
{"formula": "Y3VO6", "space_group": "R-3", "property": "refractive index and optical absorption", "method": {"name": "r²SCAN+U by independent particles, moved to HSE06's gap, without excitons, local fields, phonons or spin–orbit coupling", "program": "dft", "known_error": "We have no test on magnets, and in our tests on 54 other crystals with direct gaps over 1.2 eV, it missed the refractive index measured below the gap by 3% on average."}, "notes": ["In a magnet one shift for all transitions is crude, and those within an ion's own shell, which colour many such crystals, are missing.", "The onsets share the error of HSE06's gap. In our tests on seven magnetic oxides of Ti or V, HSE06's gap was 0.9 to 2.2 eV wider than the measured one.", "Coordinates of k are in the reciprocal axes of the conventional cell.", "The remaining notes are on the crystal's structure and ground state.", "In our tests on oxides, the gap in r²SCAN with a U missed measured ones by 0.5 eV on average, and was about as often too wide as too narrow.", "r²SCAN+U can choose the wrong magnetic order, or give one to a crystal that really has none."], "caution": "The crystal's structure or ground state is in some doubt; see the notes after the results.", "values": {"refractive_index_at_long_wavelengths": 1.92, "electronic_permittivity": 3.7, "refractive_index_at_589_nm": 1.96, "refractive_index_at_589_nm_by_polarisation": {"across c": 1.96, "along c": 1.94}, "birefringence_at_long_wavelengths": 0.022, "birefringence_at_589_nm": 0.023, "abbe_number": 39, "onset_of_direct_absorption_at_1_per_μm_eV": 3.2, "onset_above_band_gap_eV": 0.11, "onset_of_direct_absorption_at_10_per_μm_eV": 5.8, "direct_absorption_at_589_nm_per_μm": 0, "efficiency_of_an_ideal_solar_cell_0.5_μm_thick_by_direct_absorption_percent": 1.6}, "structure": {"cell": {"a": 9.382, "c": 10.703}, "sites": [["Y", "18f", 0.0426, 0.2679, 0.2019], ["V", "3a", 0, 0, 0], ["V", "3b", 0, 0, 0.5], ["O", "18f", 0.0278, 0.1847, 0.8849], ["O", "18f", 0.028, 0.2038, 0.4027]], "relaxed_in": "r²SCAN+U (U = 1 eV on V)", "starting_structure": "a calculated one from the Alexandria database"}, "ground_state": {"method": "r²SCAN+U", "program": "dft", "energy_above_hull_meV_per_atom": 22, "magnetic_order": "ferromagnetic", "kind_of_order_is_decided_in_this_method": false}, "notes_on_the_results": {"notes": ["Every transition is moved up by 1.55 eV, which makes the least direct gap 3.11 eV, as in HSE06. The band gap in HSE06 is 3.09 eV, and without phonons nothing is absorbed between the two.", "The transition across r²SCAN+U's least direct gap, at the zone-boundary point k = (0.5, 0.5, 0), is forbidden or nearly so: its Kane energy 2|p|²/m is under 0.01 eV. No transition at that point up to 3.0 eV higher has a mean Kane energy of 1 eV.", "The polarisations' onsets lie close together: their spread, from where one reaches 1 per μm to where all do, is 0.05 eV.", "Up to 10 eV, the mean ε₂, smoothed, has a peak of 0.88 at 6.0 eV.", "Sunlight (AM1.5G) offers 1.4 mA/cm² above the band gap of 3.09 eV, of which a film 500 nm thick on a mirror, with no reflection at its front, absorbs 0.6. With only the radiative loss of a perfect absorber with that gap, a film's efficiency would be 1.6%.", "The remaining notes are on the crystal's structure and ground state.", "The magnetic order is undecided, since the lowest states are too close to rank with confidence."]}, "run_times": {"this_property": ["HSE06 single point with band energies, 2 runs (20 atoms, 32 k-points, bands at 1 k-point, spin-polarised): 74 to 84 s each on 16 vCPUs (AMD EPYC).", "PBEsol+U single point, 2 runs (20 atoms, 3×3×3 k-mesh, spin-polarised): 10 s each on 4 vCPUs (Intel Xeon).", "PBEsol+U search for the lowest filling of the orbitals (20 atoms, 3×3×3 k-mesh, spin-polarised, light settings): 4.1 min on 4 vCPUs (AMD EPYC 7R43).", "r²SCAN+U single point with independent-particle optics, 2 runs (20 atoms, 160 k-points, spin-polarised): 26 s (1 k-point for the optics, 69 empty bands) and 12 min (99 empty bands) on 16 vCPUs (AMD EPYC).", "Together these used 4.3 vCPU-hours."]}}